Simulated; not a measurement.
{"formula": "Ni4RuPt3", "space_group": "C2/m", "property": "Bader charges", "method": {"name": "r²SCAN, with Bader's analysis of the density", "program": "our DFT code", "known_error": "In our tests on over 100 crystals, our DFT code's and VASP's mean charges of an element differed by 0.01 e in the median, and by about 0.3 e at most, in perchlorates, where our DFT code's match a calculation with all the electrons."}, "notes": ["Sites are numbered by element in the order of the structure's list, and are given only where an element's atoms differ by 0.05 e or more.", "A Bader charge is not an oxidation state: in a salt it's usually smaller, and in an alloy it also counts how the atoms share the space.", "Our own script averages the atoms' charges, and gives any maximum of the density on a bond between two like atoms of a non-metal or metalloid to those atoms.", "Electrons between the atoms, as in an electride, count as an atom's unless the density has a maximum there.", "The values leave out spin–orbit coupling.", "The remaining notes are on the crystal's structure and ground state.", "The magnetic orders were compared without spin–orbit coupling, which is strong on Ru, and can change which is lowest.", "r²SCAN can give a metal moments that are too large, or that the real one lacks, and can choose the wrong order."], "structure": {"cell": {"a": 8.132, "b": 3.798, "c": 7.599, "beta": 117.77}, "sites": [["Ni", "4i", 0.2503, 0, 0.8781], ["Ni", "4i", 0.2495, 0, 0.3713], ["Ru", "2a", 0, 0, 0], ["Pt", "2c", 0, 0, 0.5], ["Pt", "4i", 0.4984, 0, 0.754]], "relaxed_in": "r²SCAN", "starting_structure": "a calculated one from the Alexandria database"}, "values": {"mean_charges_e": {"Ni": 0.33, "Ru": 0.19, "Pt": -0.51}, "charges_of_unlike_sites_e": {"Ni1": 0.29, "Ni2": 0.38, "Pt1": -0.45, "Pt2": -0.54}, "mean_basin_volumes_Å3": {"Ni": 10.1, "Ru": 14.0, "Pt": 16.5}}, "ground_state": {"method": "r²SCAN", "program": "our DFT code", "energy_above_hull_meV_per_atom": 67, "magnetic_order": "ferromagnetic"}, "run_times": {"this_property": ["Our DFT code, r²SCAN single point with Bader charges (8 atoms, 1,014 k-points, spin-polarised): 87 s on 16 vCPUs (AMD EPYC)."]}}